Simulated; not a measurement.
{"material": "AlN with B on 8.33% of the cation sites and La on 8.33% of the cation sites, stress-free", "wanted": "its permittivity, stiffness and piezoelectric constants", "series": ["AlN with 4 B on cation sites and 4 X on cation sites, in a cell of 48 formula units, stress-free: the element X changes", "AlN with n B on cation sites and n La on cation sites, in a cell of 48 formula units, stress-free: the number n changes", "AlN with 4 X on cation sites and 4 La on cation sites, in a cell of 48 formula units, stress-free: the element X changes"], "method": "Plane-wave PAW DFT in our DFT code, at 0 K, in a neutral periodic cell of 48 formula units, Al40B4La4N48, with a smooth cutoff centred at 570 eV (510 in HSE06). Structures were searched with the learned potential PET-MAD, and relaxed on the forces of r²SCAN+rVV10. The cations are in one fixed quasi-random arrangement. The cell's a and c are relaxed, and it keeps its hexagonal shape. Values in r²SCAN, PBEsol, LDA and HSE06 are each relaxed again in that functional, on its own lattice. Gaps are between the last filled and the first empty level on four k-points that include Γ, after a search for lower electronic states. Optical permittivities and Born charges are by perturbation theory, on k-points that our DFT code refines. The ions' harmonic response, the stiffness and the Berry phases are by finite differences on the k-point (¼, ¼, ¼), and in HSE06 on those four points.", "definitions": "Permittivities are relative and at fixed strain, stiffnesses are at fixed field, and piezoelectric constants are the proper ones. All are those of one domain, with no part from moving walls, hopping defects or a change of phase. Axis 3 is c, from a cation to the anion that it bonds along c, and the tensors are averaged about it. d33f = e33/C33 and e31f = e31 − e33·C13/C33 are a clamped film's, kt² = e33²/(e33² + ε₀·ε33·C33), and the sound speed is the longitudinal one at open circuit. The effective polar frequency is that at which one vibration with all the Born charges' strength would give the ions' part of the permittivity. The shifts are means along axis 3, for a field or a strain along it, and linearity is tested only there. Coordinations are Hoppe's effective ones.", "known_errors": ["Mean errors of r²SCAN+rVV10 against measurements at room temperature, with marks that were set beforehand: undoped wurtzites' stiffness, 5% on 15 values (mark 10%); undoped wurtzites' piezoelectric constants, 17% on 6 values (mark 20%); undoped wurtzites' static permittivity, 8% on 5 values (mark 15%); AlScN's stiffness, 5% on 14 values (mark 10%) and 8% on 6 changes with doping (mark 50%); AlScN's piezoelectric constants e, 10% on 11 values (mark 20%) and 22% on 2 changes with doping (mark 50%); AlScN's piezoelectric constants d, 13% on 7 values (mark 30%); d33 in wurtzite alloys other than AlScN, 57% on 4 values (mark 30%), which misses; their gain in d33, 37% on 6 changes with doping (mark 50%); AlN alloys' coupling, 36% on 7 values (mark 30%) and 65% on 2 changes with doping (mark 50%), which misses; AlN alloys' sound speed, 6% on 5 values (mark 7%) and 20% on 3 changes with doping (mark 50%); AlN alloys' static permittivity, 19% on 8 values (mark 20%); wurtzites' optical permittivity, 12% on 11 values (mark 10%) and 37% on 5 changes with doping (mark 50%), which misses.", "For AlN and its alloys alone, the sizes were off by these amounts: static permittivity −35 to +15% (9 values); constants e −13 to +24% (14 values); constants d −22 to +28% (9 values); coupling −4 to +94% (7 values); stiffness −16 to +14% (19 values); optical permittivity −6 to −3% (3 values).", "Most alloys' measured values are films' or resonators', and laboratories differ by up to about half, so that error may not all be the method's. Strained films, GaN's piezoelectric constants and hosts other than AlN, GaN and ZnO weren't checked against measurements.", "Against denser k-meshes, in three alloys, the semilocal permittivities, stiffnesses and e33 moved by 0.2% at most, and the shears' e by under 2%.", "In 8 polar cells VASP, along our DFT code's patterns of shifts, differed on average by 12.6% in the ions' part of ε33, 1.2% in e33 and 0.3% in C33.", "In 12 nitride alloys, the standard deviation between two or three quasi-random arrangements was 0 to 8% in e33, 1 to 12% in d33f and 0 to 5% in ε33."], "phases": {"wurtzite": {"static_permittivity_33": {"r²SCAN+rVV10": 11.51, "r²SCAN": 11.55, "PBEsol": 12.28, "LDA": 12.0, "HSE06": 11.3}, "static_permittivity_11": {"r²SCAN+rVV10": 10.41, "r²SCAN": 10.44, "PBEsol": 11.1, "LDA": 10.9, "HSE06": 10.19}, "optical_permittivity_33": {"r²SCAN+rVV10": 4.87, "r²SCAN": 4.85, "PBEsol": 5.35, "LDA": 5.26, "HSE06": 4.71}, "optical_permittivity_11": {"r²SCAN+rVV10": 4.81, "r²SCAN": 4.78, "PBEsol": 5.27, "LDA": 5.19, "HSE06": 4.64}, "e33_C_per_m2": {"r²SCAN+rVV10": 1.68, "r²SCAN": 1.65, "PBEsol": 1.75, "LDA": 1.8, "HSE06": 1.69}, "e31_C_per_m2": {"r²SCAN+rVV10": -0.48, "r²SCAN": -0.47, "PBEsol": -0.52, "LDA": -0.54, "HSE06": -0.5}, "e15_C_per_m2": {"r²SCAN+rVV10": -0.45, "r²SCAN": -0.42, "PBEsol": -0.49, "LDA": -0.51, "HSE06": -0.44}, "d33_pm_per_V": {"r²SCAN+rVV10": 7.5, "r²SCAN": 7.3, "PBEsol": 8.6, "LDA": 8.5, "HSE06": 7.7}, "d31_pm_per_V": {"r²SCAN+rVV10": -3.2, "r²SCAN": -3.1, "PBEsol": -3.8, "LDA": -3.7, "HSE06": -3.3}, "d15_pm_per_V": {"r²SCAN+rVV10": -4.8, "r²SCAN": -4.5, "PBEsol": -5.7, "LDA": -5.8, "HSE06": -4.6}, "d33f_pm_per_V": {"r²SCAN+rVV10": 5.17, "r²SCAN": 5.11, "PBEsol": 5.76, "LDA": 5.67, "HSE06": 5.23}, "e31f_C_per_m2": {"r²SCAN+rVV10": -1.09, "r²SCAN": -1.06, "PBEsol": -1.18, "LDA": -1.23, "HSE06": -1.12}, "thickness_coupling_kt2_percent": {"r²SCAN+rVV10": 7.9, "r²SCAN": 7.6, "PBEsol": 8.5, "LDA": 8.8, "HSE06": 8.1}, "C33_GPa": {"r²SCAN+rVV10": 325, "r²SCAN": 322, "PBEsol": 303, "LDA": 318, "HSE06": 323}, "C11_GPa": {"r²SCAN+rVV10": 308, "r²SCAN": 305, "PBEsol": 285, "LDA": 299, "HSE06": 306}, "C12_GPa": {"r²SCAN+rVV10": 121, "r²SCAN": 118, "PBEsol": 116, "LDA": 123, "HSE06": 120}, "C13_GPa": {"r²SCAN+rVV10": 117, "r²SCAN": 115, "PBEsol": 115, "LDA": 122, "HSE06": 119}, "C44_GPa": {"r²SCAN+rVV10": 94, "r²SCAN": 95, "PBEsol": 86, "LDA": 89, "HSE06": 96}, "sound_speed_along_c_km_per_s": {"r²SCAN+rVV10": 9.68, "r²SCAN": 9.65, "PBEsol": 9.4, "LDA": 9.53, "HSE06": 9.66}, "gap_eV": {"r²SCAN+rVV10": 2.93, "r²SCAN": 2.96, "PBEsol": 2.36, "LDA": 2.46, "HSE06": 3.77}, "lattice_constants_A": {"r²SCAN+rVV10": [3.166, 4.98], "r²SCAN": [3.171, 4.986], "PBEsol": [3.171, 4.983], "LDA": [3.145, 4.946], "HSE06": [3.168, 4.971]}, "what_explains_them_in_r²SCAN+rVV10": {"c_over_a": 1.573, "mean_u": 0.3813, "least_and_most_buckling_of_a_column_A": [0.28, 0.85], "volume_per_cation_site_A3": 21.61, "density_g_per_cm3": 3.763, "by_element": {"Al": {"coordination": 4.0, "bond_A": 1.901, "bader_charge_e": 2.49, "born_charge_11_33_e": [2.6, 2.76], "shift_against_N_pm_per_MV_per_cm": 0.26, "shift_against_N_pm_per_percent_of_strain": 0.92}, "B": {"coordination": 3.2, "bond_A": 1.553, "bader_charge_e": 2.22, "born_charge_11_33_e": [2.15, 2.51], "shift_against_N_pm_per_MV_per_cm": 0.17, "shift_against_N_pm_per_percent_of_strain": 0.48}, "La": {"coordination": 4.0, "bond_A": 2.312, "bader_charge_e": 1.8, "born_charge_11_33_e": [3.83, 3.76], "shift_against_N_pm_per_MV_per_cm": 0.44, "shift_against_N_pm_per_percent_of_strain": 2.02}, "N": {"coordination": 3.2, "bond_A": 1.826, "bader_charge_e": -2.41, "born_charge_11_33_e": [-2.66, -2.82]}}, "largest_shear_stress_that_the_held_shape_leaves_GPa": 1.4, "effective_polar_frequency_11_33_per_cm": [561, 548], "ions'_part_of_the_permittivity_33": {"linear": 6.63, "between fields of ±1 MV/cm": 6.63}, "with_the_ions_clamped": {"e33_C_per_m2": -0.49, "C33_GPa": 448}, "ions'_part_of_e33_C_per_m2": {"linear": 2.17, "between strains of ±0.5%": 2.17}}}}, "changes": {"from": "AlN, stress-free", "the wurtzite phase's static permittivity along c": {"r²SCAN+rVV10": 2.36, "r²SCAN": 2.38, "PBEsol": 2.49, "LDA": 2.47, "HSE06": 2.15, "methods_agree_on_the_sign": "yes"}, "the wurtzite phase's e33, in C/m²": {"r²SCAN+rVV10": 0.17, "r²SCAN": 0.19, "PBEsol": 0.16, "LDA": 0.16, "HSE06": 0.16, "methods_agree_on_the_sign": "yes"}, "the wurtzite phase's d33 with its plane clamped, in pm/V": {"r²SCAN+rVV10": 1.25, "r²SCAN": 1.3, "PBEsol": 1.28, "LDA": 1.24, "HSE06": 1.21, "methods_agree_on_the_sign": "yes"}, "the wurtzite phase's thickness coupling kt², in %": {"r²SCAN+rVV10": 1.1, "r²SCAN": 1.2, "PBEsol": 0.9, "LDA": 0.9, "HSE06": 1.0, "methods_agree_on_the_sign": "yes"}, "the wurtzite phase's C33, in GPa": {"r²SCAN+rVV10": -59, "r²SCAN": -62, "PBEsol": -51, "LDA": -53, "HSE06": -58, "methods_agree_on_the_sign": "yes"}}, "r²SCAN+rVV10_structure_of_the_wurtzite_phase": {"cell_A": [[9.497, 0.0, 0.0], [0.0, 10.966, 0.0], [0.0, 0.0, 9.96]], "fractional_positions": {"Al": "0.9966 0.0033 0.0010; 0.1643 0.2447 0.0047; 0.9992 0.1598 0.2520; 0.1695 0.4065 0.2391; 0.0020 0.0014 0.5025; 0.1611 0.2507 0.4965; 0.0057 0.1645 0.7512; 0.1425 0.4167 0.7638; 0.0025 0.5079 0.9990; 0.1543 0.7657 0.9997; 0.0064 0.6813 0.2501; 0.1731 0.9295 0.2548; 0.0049 0.5018 0.5067; 0.1798 0.7610 0.5138; 0.9991 0.6699 0.7555; 0.1709 0.9197 0.7502; 0.3389 0.0040 0.9989; 0.5013 0.2359 0.9969; 0.3322 0.1612 0.2531; 0.4953 0.3952 0.2319; 0.5138 0.2378 0.4940; 0.3334 0.1775 0.7471; 0.3293 0.4830 0.9571; 0.5010 0.7653 0.9564; 0.5032 0.9253 0.2340; 0.5011 0.7681 0.5255; 0.5060 0.9335 0.7439; 0.8343 0.2393 0.9932; 0.6705 0.1522 0.2397; 0.6780 0.9922 0.4896; 0.8359 0.2431 0.5090; 0.6734 0.1592 0.7537; 0.8321 0.4100 0.7532; 0.6559 0.5020 0.9750; 0.8262 0.7559 0.9899; 0.8407 0.9201 0.2377; 0.6747 0.4834 0.5213; 0.8447 0.7520 0.5153; 0.6647 0.6736 0.7293; 0.8316 0.9238 0.7542", "B": "0.2942 0.0269 0.5206; 0.5475 0.3784 0.7687; 0.2740 0.6578 0.7942; 0.6687 0.0036 0.9988", "La": "0.3307 0.6496 0.2230; 0.3583 0.5026 0.5446; 0.8242 0.4200 0.2430; 0.6518 0.6831 0.2662", "N": "0.0058 0.0021 0.1920; 0.1627 0.2390 0.1965; 0.9986 0.1644 0.4441; 0.1576 0.4111 0.4320; 0.0029 0.9997 0.6925; 0.1671 0.2584 0.6879; 0.0029 0.1640 0.9386; 0.1476 0.4043 0.9459; 0.0344 0.5228 0.1847; 0.1487 0.7771 0.1867; 0.0102 0.6721 0.4478; 0.1866 0.9385 0.4575; 0.9886 0.5050 0.6982; 0.1767 0.7461 0.7101; 0.9965 0.6733 0.9408; 0.1680 0.9271 0.9375; 0.3340 0.0050 0.1886; 0.5028 0.2303 0.1881; 0.3311 0.1510 0.4530; 0.5359 0.3966 0.4202; 0.3288 0.0132 0.6695; 0.5089 0.2602 0.6931; 0.3302 0.1676 0.9360; 0.5081 0.3943 0.9102; 0.3335 0.4482 0.1515; 0.4942 0.7810 0.1426; 0.3432 0.6923 0.4579; 0.5391 0.8986 0.4158; 0.2891 0.5294 0.7641; 0.5051 0.7707 0.7109; 0.3177 0.6799 0.9379; 0.5173 0.9436 0.9333; 0.6722 0.9967 0.1626; 0.8359 0.2232 0.1796; 0.6770 0.1574 0.4343; 0.8419 0.4116 0.4786; 0.6728 0.0048 0.6790; 0.8368 0.2433 0.7005; 0.6685 0.1479 0.9434; 0.8320 0.4145 0.9480; 0.6224 0.4991 0.1557; 0.8510 0.7595 0.1778; 0.6708 0.6553 0.5147; 0.8476 0.9113 0.4348; 0.6439 0.4694 0.7075; 0.8442 0.7602 0.7012; 0.6672 0.6674 0.9236; 0.8159 0.9302 0.9446"}}, "run_times": ["one phase's search with PET-MAD, and its r²SCAN+rVV10 relaxations in our DFT code, 2 runs (96 atoms): 229 to 467 s each on 8 vCPUs (AMD EPYC, Intel Xeon).", "r²SCAN+rVV10 relaxations and responses to fields and strains, for 1 phase, in our DFT code (96 atoms): 926 s on 16 vCPUs (Intel Xeon).", "the phases relaxed again in r²SCAN, in our DFT code, with steps from PET-MAD (96 atoms): 107 s on 8 vCPUs (Intel Xeon).", "r²SCAN relaxations and responses to fields and strains, for 1 phase, in our DFT code (96 atoms): 827 s on 16 vCPUs (Intel Xeon).", "the phases relaxed again in PBEsol, in our DFT code, with steps from PET-MAD (96 atoms): 116 s on 8 vCPUs (Intel Xeon).", "PBEsol relaxations and responses to fields and strains, for 1 phase, in our DFT code (96 atoms): 818 s on 16 vCPUs (Intel Xeon).", "the phases relaxed again in LDA, in our DFT code, with steps from PET-MAD (96 atoms): 44 s on 8 vCPUs (Intel Xeon).", "LDA relaxations and responses to fields and strains, for 1 phase, in our DFT code (96 atoms): 309 s on 16 vCPUs (AMD EPYC).", "HSE06 relaxations and responses to fields and strains, for 1 phase, in our DFT code (96 atoms): 4,176 s on 16 vCPUs (AMD EPYC)."]}